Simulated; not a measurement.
{"formula": "Tb2O2Se", "space_group": "P-3m1", "property": "relaxed structure and formation energy", "method": {"name": "r²SCAN", "program": "our DFT code", "known_error": "On compounds of trivalent lanthanides with 4f in the core in our tests, it missed measured volumes by 1.5% and five formation enthalpies by 0.1 eV per atom on average. Its competing phases and elements may have used any of our builds. Put on one zero, their energies agreed within 0.13 meV per atom in nine of ten, but about one magnetic run in fifty ended in another state."}, "notes": ["A learned potential took the relaxation's first steps, and DFT finished it. No distortion of lower symmetry was looked for, except any that an order of spins or orbitals brings, so the crystal may be unstable against one.", "The hull is built from a list of measured and predicted phases of these elements, in the same method. Most of those were relaxed by a learned potential and then loosely by DFT, which in a few left the potential's cell as it was.", "The relaxed crystal is itself among the listed phases, one from the Materials Project.", "Tb is calculated as trivalent, with its 4f electrons held in the core, so their moment and levels are left out. Its PAW file is pslibrary's, regenerated with an added f projector that was set by agreement with VASP.", "Holding 4f in the core leaves false steps in formation energy from one lanthanide to the next. In our tests against measurement, and relative to La₂O₃, the sesquioxides in plain r²SCAN are bound too weakly by 0.4 eV for each Pr, 0.25 for Nd and 0.1 for Sm, and too strongly by up to 0.1 for Tb to Er and 0.2 for Tm. Gd's and Lu's, with 4f in the valence, are 0.15 and 0.2 too weak on that scale. The steps are smaller in alloys. The energy above the hull mostly cancels these steps. A frozen 4f shell overstates the lanthanides' contraction. In our r²SCAN tests against measured cells, insulators' volumes were typically 2% too large with Pr or Nd and 1 to 2% too small with Dy to Tm, against 0.5% too large with Y, La or Lu. Tb's filled 4f level can really lie above the anions' bands, and narrow the gap greatly. Tb₂O₃'s measured optical gap is 3.8 eV (quoted by Gillen et al., arXiv:1208.0503), while in our test HSE06 gave 5.1 with Tb's 4f shell frozen.", "The gap in r²SCAN is usually too narrow, unless a real 4f level lies inside it."], "caution": "Some of these results are doubtful; see the notes after them.", "structure": {"cell": {"a": 3.85, "c": 6.822}, "sites": [["Tb", "2d", "1/3", "2/3", 0.2907], ["O", "2d", "1/3", "2/3", 0.6253], ["Se", "1a", 0, 0, 0]], "relaxed_in": "r²SCAN", "before_relaxation": {"source": "a calculated one from the Materials Project", "space_group": "P-3m1", "cell": {"a": 3.847, "c": 6.821}, "sites": [["Tb", "2d", "1/3", "2/3", 0.2909], ["O", "2d", "1/3", "2/3", 0.6253], ["Se", "1a", 0, 0, 0]]}}, "values": {"formation_energy_eV_per_atom": -3.445, "energy_above_hull_meV_per_atom": 0, "band_gap_eV": 2.52, "gap_is_direct": false, "least_direct_gap_eV": 2.87, "density_g_per_cm3": 8.13, "volume_Å3_per_atom": 17.51, "magnetic_order_without_4f_moments": "none", "dimensions_of_bonding": 3, "is_polar": false, "nearest_neighbours_Å": {"Tb–O": 2.28, "Tb–Se": 2.98}, "neighbours": {"Tb": "4 O (1 at 2.28 and 3 at 2.30 Å) and 3 Se at 2.98 Å", "O": "4 Tb (1 at 2.28 and 3 at 2.30 Å)", "Se": "6 Tb at 2.98 Å"}, "shortest_distances_of_other_pairs_Å": {"Tb–Tb": 3.62}, "lowest_mixture_of_other_formulas": [{"formula": "Tb2O3", "space_group": "Ia-3", "share_of_atoms": 0.5, "formation_energy_eV_per_atom": -3.871, "structure_is_from": "the Materials Project"}, {"formula": "Tb2OSe2", "space_group": "Pnma", "share_of_atoms": 0.5, "formation_energy_eV_per_atom": -2.814, "structure_is_by_analogy": true}], "energy_above_that_mixture_meV_per_atom": -102}, "notes_on_the_results": {"notes": ["Through its 4 O and 3 Se, Tb shares edges with 12 Tb, and corners with 3 Tb.", "The formation energy is relative to hcp Tb (taken without spin, though weak 5d moments would lower that metal by about 20 meV per atom in r²SCAN with 4f frozen), O₂ molecules and trigonal Se.", "Another structure of this formula, one from the Materials Project in space group I4/mmm, lies 40 meV per atom above the crystal.", "Not all of this formula's structures in our list were calculated, and another may lie nearer to the crystal in energy than the one that is 40 meV per atom higher.", "No moments survive from a start with parallel spins.", "The band gap is indirect, from A to K. The least direct gap lies at Γ."]}, "run_times": {"relaxation_and_ground_state": ["The learned potential PET-OMat, first guess at the structure, which DFT may not use (5 atoms): 8 s on 4 vCPUs (Intel Xeon).", "Our DFT code, r²SCAN single point, 2 runs (5 atoms): 7 s (450 k-points) and 17 s (144 k-points, spin-polarised) on 4 vCPUs.", "Our DFT code, r²SCAN relaxation (5 atoms, 144 k-points, 5 steps): 11 s on 4 vCPUs (Intel Xeon Platinum 8259CL).", "Our DFT code, r²SCAN single point with band energies, 2 runs (5 atoms, 144 k-points): 6 s (bands at 11 k-points) and 12 s (bands at 77 k-points) on 4 vCPUs (Intel Xeon).", "Together these used 4.1 vCPU-minutes."]}}